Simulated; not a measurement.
{"formula": "Zr8Te2S", "space_group": "C2/m", "property": "optical response and colour of a metal", "method": {"name": "r²SCAN", "program": "dft", "known_error": "In our tests on 21 metals, its reflectance near 633 nm missed the measured one by 4 percentage points in the median, but by 19 to 28 in copper, TiN and AuAl₂, and in an earlier test by 38 in VN."}, "notes": ["The spectrum is that of independent particles, without local fields or spin–orbit coupling. The free electrons' damping isn't calculated, but taken as 0.1 eV. The transitions between bands are smeared by 0.1 eV, and their lifetimes, which would smooth peaks and dips, are left out.", "A reflectance is a flat surface's at normal incidence, and the colour is that of its mirror reflection in daylight. They and ε are means over polarisations. The film is free-standing and has that mean ε, and the sunlight is AM1.5G. The sphere is far smaller than the wavelength, and a value for a range is a mean over photon energy.", "The lowest plasmon is taken as the first energy at which ε₁ rises through zero with an ε₂ under 2, or under 5 if that zero is sharp. The strongest peak of energy loss can lie far higher. Over 8 eV ε₁ often grazes zero, so the plasmon can be many eV wide, and another zero could have counted. Its energy hasn't been tested against measurement."], "values": {"unscreened_plasma_energy_of_free_electrons_eV": 2.42, "least_unscreened_plasma_energy_over_polarisations_eV": 1.92, "polarisation_of_plasmon_and_onset": "in the direction in which the crystal conducts best", "lowest_plasmon_eV": 17.9, "interband_onset_eV": null, "reflectance_percent": {"450 nm": 51, "550 nm": 53, "633 nm": 53, "650 nm": 53}, "permittivity_at_633_nm": {"ε1": 1.8, "ε2": 21}, "interband_ε2": {"0.5 eV": 74, "0.75 eV": 46, "1 eV": 37, "1.25 eV": 31, "1.5 eV": 27, "2 eV": 20, "3 eV": 15, "5 eV": 8.7}, "colour_CIELAB": {"L*": 78, "a*": 0, "b*": 2, "C*": 2}, "sunlight_absorbed_by_an_opaque_piece_percent": 43, "daylight_through_a_10_nm_film_percent": 23, "width_of_hyperbolic_range_eV": 0.0, "absorption_of_a_small_sphere_in_water_um2_per_um3": {"400 to 700 nm": 14, "700 to 1350 nm": 5.0}, "mean_interband_ε2_from_800_to_2500_nm": 40}, "structure": {"cell": {"a": 16.53, "b": 3.8, "c": 7.812, "beta": 95.05}, "sites": [["Zr", "4i", 0.0872, 0, 0.5161], ["Zr", "4i", 0.158, 0, 0.0356], ["Zr", "4i", 0.297, 0, 0.6478], ["Zr", "4i", 0.4883, 0, 0.7771], ["Te", "4i", 0.3238, 0, 0.2488], ["S", "2a", 0, 0, 0]], "relaxed_in": "r²SCAN", "starting_structure": "a calculated one from the Alexandria database"}, "ground_state": {"method": "r²SCAN", "program": "dft", "energy_above_hull_meV_per_atom": 40, "magnetic_order": "none"}, "notes_on_the_results": {"notes": ["The free electrons' plasma energy is 2.42 eV (2.8 along a, 2.5 along b and 1.9 perpendicular to the ab plane). The plasmon is given for light polarised in the direction in which the crystal conducts best. That polarisation's ε₁ first rises through zero at 1.60 eV, but with an ε₂ of 22 that is too damped to count as a plasmon. The lowest zero that is sharp, or has little loss, is the plasmon at 17.90 eV.", "For light polarised in the direction in which the crystal conducts best, the ε₂ of the transitions between bands is already over 1 at 0.3 eV, the lowest energy that is looked at, so no onset is given. A clear window, in which it stays under 1 just above the plasmon, is looked for only where the plasmon lies under 5 eV.", "At 633 nm, depending on the polarisation, the reflectance runs from 51 to 55%, a contrast of 4 points.", "The absorption of a small sphere of it in water has no strong, clear peak between 0.5 and 5 eV, but rises to 58 μm² per μm³ by 5 eV. The sphere's plasmon needs ε₁ near −3.5 and a small ε₂.", "From 0.3 eV, the lowest energy that is looked at, to 1.85 eV, ε₁ is negative for one polarisation and positive for another, and that is the widest of several such stretches. But to count as hyperbolic it has to be larger in size than ε₂ in both, and no such range is 0.05 eV wide. Within that stretch it comes nearest at 0.81 eV, where ε is −9.0 + 40i perpendicular to the bc plane and 9.4 + 43i along c."]}, "run_times": {"this_property": ["r²SCAN single point with independent-particle optics (11 atoms, 240 k-points, 120-point k-mesh for the optics, 177 bands, k·p interpolation between the k-points): 43 s on 16 vCPUs (AMD EPYC)."]}}